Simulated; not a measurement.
{"formula": "CuSn(PO4)2", "space_group": "P2_1/m", "property": "refractive index and optical absorption", "method": {"name": "r²SCAN by independent particles, moved to HSE06's gap, without excitons, local fields, phonons or spin–orbit coupling", "program": "dft", "known_error": "We have no test on magnets, and in our tests on 54 other crystals with direct gaps over 1.2 eV, it missed the refractive index measured below the gap by 3% on average."}, "notes": ["The onsets share the error of HSE06's gap. In our tests on nine magnetic oxides of copper, HSE06's gap was always wider than the measured one, by 1.4 eV on average.", "The remaining notes are on the crystal's structure and ground state.", "r²SCAN can choose the wrong magnetic order, or give one to a crystal that really has none."], "caution": "Some of these results are doubtful; see the notes after them.", "values": {"refractive_index_at_long_wavelengths": 1.69, "electronic_permittivity": 2.84, "refractive_index_at_589_nm": 1.71, "refractive_index_at_589_nm_by_polarisation": {"at 26° from a": 1.66, "at 24° from b": 1.72, "at 37° from c": 1.73}, "birefringence_at_long_wavelengths": 0.062, "birefringence_at_589_nm": 0.072, "abbe_number": 46, "onset_of_direct_absorption_at_1_per_μm_eV": 4.32, "onset_above_band_gap_eV": 0.0, "onset_of_direct_absorption_at_10_per_μm_eV": 4.36, "direct_absorption_at_589_nm_per_μm": 0, "efficiency_of_an_ideal_solar_cell_0.5_μm_thick_by_direct_absorption_percent": 0.0}, "structure": {"cell": {"a": 4.905, "b": 5.986, "c": 9.867, "beta": 92.96}, "sites": [["Cu", "2e", 0.1236, 0.25, 0.2072], ["Sn", "2e", 0.4368, 0.25, 0.7162], ["P", "2e", 0.6157, 0.25, 0.4052], ["P", "2e", 0.8953, 0.25, 0.9063], ["O", "2e", 0.1964, 0.25, 0.875], ["O", "2e", 0.3086, 0.25, 0.3791], ["O", "2e", 0.6826, 0.25, 0.5595], ["O", "2e", 0.8667, 0.25, 0.0572], ["O", "4f", 0.2676, 0.5548, 0.1673], ["O", "4f", 0.2481, 0.5428, 0.6585]], "relaxed_in": "r²SCAN", "starting_structure": "a calculated one from the Materials Project"}, "ground_state": {"method": "r²SCAN", "program": "dft", "energy_above_hull_meV_per_atom": 30, "magnetic_order": "antiferromagnetic"}, "notes_on_the_results": {"notes": ["Every transition is moved up by 2.56 eV, which makes the least direct gap 4.32 eV, as in HSE06. That is also its band gap.", "The transition across r²SCAN's least direct gap is weak: its Kane energy 2|p|²/m is 0.05 eV, as a mean over polarisations. That is summed over the 2 transitions within about 0.03 eV of the lowest. No transition at that point up to 3.0 eV higher has a mean Kane energy of 1 eV. But absorption is strong just above that gap, so the transition across the least direct gap doesn't describe the edge.", "Some polarisation reaches 1 per μm at 4.32 eV, and at 4.82 eV all of them do, a spread of 0.49 eV. The first polarisation lies nearly perpendicular to the ac plane and the last at 30° from c, 61° apart.", "Up to 11 eV, the mean ε₂, smoothed, has 5 peaks, of which the lowest in energy and the most prominent are 0.52 at 4.5 eV, 0.68 at 4.9 eV, 1.1 at 6.2 eV and 1.4 at 8.3 eV.", "The shift exceeds the gap that it corrects, so the strength of the absorption near the edge is uncertain. Where that absorption is strong, the index is uncertain too, even at long wavelengths. In a magnet one shift for all transitions is crude, and those within an ion's own shell, which colour many such crystals, are missing.", "The remaining notes are on the crystal's structure and ground state.", "Without a U, the gap in r²SCAN of a compound with moments on an open d shell can be several times too narrow."]}, "run_times": {"this_property": ["HSE06 single point with band energies (48 atoms, 20 k-points, bands at 6 k-points, spin-polarised): 1.9 min on 32 vCPUs (AMD EPYC).", "r²SCAN single point with independent-particle optics, 2 runs (48 atoms, 64 k-points, spin-polarised): 93 s (1 k-point for the optics, 65 empty bands) and 1.8 h (130 empty bands) on 16 vCPUs (AMD EPYC).", "Together these used 30 vCPU-hours."]}}